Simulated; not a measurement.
{"formula": "Sc5MgPt4", "space_group": "P4/mmm", "property": "Bader charges", "method": {"name": "r²SCAN, with Bader's analysis of the density", "program": "our DFT code", "known_error": "In our tests on over 100 crystals, our DFT code's and VASP's mean charges of an element differed by 0.01 e in the median, and by about 0.3 e at most, in perchlorates, where our DFT code's match a calculation with all the electrons."}, "notes": ["Sites are numbered by element in the order of the structure's list, and are given only where an element's atoms differ by 0.05 e or more.", "A Bader charge is not an oxidation state: in a salt it's usually smaller, and in an alloy it also counts how the atoms share the space.", "Our own script averages the atoms' charges, and gives any maximum of the density on a bond between two like atoms of a non-metal or metalloid to those atoms.", "Electrons between the atoms, as in an electride, count as an atom's unless the density has a maximum there.", "The values leave out spin–orbit coupling."], "caution": "Some of these results are doubtful; see the notes after them.", "values": {"mean_charges_e": {"Sc": 1.57, "Mg": null, "Pt": -1.9}, "charges_of_unlike_sites_e": {"Sc1": 1.67, "Sc2": 1.68, "Sc3": 1.42, "Pt1": -1.71, "Pt2": -2.09}, "mean_basin_volumes_Å3": {"Sc": 11.2, "Mg": 16.5, "Pt": 27.2}, "electrons_outside_the_atoms_per_formula_unit": null}, "structure": {"cell": {"a": 3.386, "c": 16.197}, "sites": [["Sc", "1a", 0, 0, 0], ["Sc", "2g", 0, 0, 0.1913], ["Sc", "2g", 0, 0, 0.3813], ["Mg", "1d", 0.5, 0.5, 0.5], ["Pt", "2h", 0.5, 0.5, 0.0958], ["Pt", "2h", 0.5, 0.5, 0.2899]], "relaxed_in": "r²SCAN", "starting_structure": "a calculated one from the Alexandria database"}, "ground_state": {"method": "r²SCAN", "program": "our DFT code", "energy_above_hull_meV_per_atom": 66, "magnetic_order": "none"}, "notes_on_the_results": {"notes": ["The density has maxima away from the nuclei, whose 0.55 electrons per formula unit belong to no atom.", "Some are so faint that a small change of the density could remove them. Mg has +0.29 e with them and about −0.26 without, so its charge is not settled.", "The basins leave out 3% of the cell, where the density is under 0.001 electrons per bohr³ or belongs to no atom."]}, "run_times": {"this_property": ["Our DFT code, r²SCAN single point with Bader charges (10 atoms, 484 k-points): 25 s on 4 vCPUs (AMD EPYC)."]}}